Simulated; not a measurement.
{"reaction": "[Ce(C₂O₄)₂(H₂O)₄]⁻ + C₂O₄²⁻ ⇌ [Ce(C₂O₄)₃(H₂O)₂]³⁻ + 2 H₂O", "what": "Binding of C₂O₄²⁻, to give Ce(III) with 3 × oxalate, at a net charge of −3", "ligand": {"name": "oxalate", "as_a_neutral_molecule": "C₂H₂O₄", "SMILES_without_its_movable_protons,_and_with_its_donors_numbered": "[O-:1]C(=[O:2])C([O-:3])=[O:4]"}, "about": "An equilibrium in water at 25 °C and infinite dilution, of the sort that decides what wet etches, cleans and polishes dissolve and keep in solution. A complex here has one central atom, and is given in its lowest form found, with whatever number of bound waters that has. Ions and ligands are crossed to fill series, so many of these species would really precipitate, polymerise or react further, or form too slowly to be seen, and none of that is considered.", "series": ["Binding of C₂O₄²⁻, to give M(III) with 3 × oxalate, at a net charge of −3", "Binding of L, with a charge of −2, to give Ce(III) with 3 × L, at a net charge of −3", "Binding of C₂O₄²⁻, to give Ce(III) with n × oxalate, at a net charge of +3 − 2n"], "method": {"solvent": "There are two models of the water, both inside a continuum. The fuller one gives each solute 12 explicit outer waters, beyond any that are bound to its centre. The other has no outer waters. The continuum has no hydrogen bonds, and hydrates small or highly charged ions too weakly, so without outer waters a reaction that neutralises charge is often too favourable by many powers of ten.", "structures": "The learned potential OrbMol-v2, with a cheap continuum and corrections from DFT, searched the number of bound waters, the donors, the protons' places, the shape and the conformation. The lowest forms were then relaxed in B3LYP-D4 by PySCF, in C-PCM water with SMD's radii, with def2-SVP on H to F, def2-TZVP on heavier atoms (less the main groups' f functions), and diffuse functions on N, chalcogens and halogens. They were ranked by their free energy in ωB97M-V, the main method, less 8 kJ/mol for each bound water, which is our estimate of its gain from outer waters. The lowest was given outer waters, as were any close second and any likely form with one or two more bound waters, which may last only among outer ones. The lowest of those was then taken, by that method and the potential's vibrations, or by DFT's own where those were in doubt. It's used in every method. The model with no outer waters uses the form from which that cluster was begun, which needn't be its own lowest. Except under its clusters, a species is described below as it is with no outer waters.", "outer_waters": "The learned potential searched about 250 arrangements of the outer waters on that form, and B3LYP-D4 relaxed the whole of the likeliest cluster in which the solute keeps its protons and ligands. Its vibrations are from one-sided differences of DFT's forces, less the potential's estimate of their anharmonic error. A solute X has the chemical potential of X(H₂O)₁₂, less that of (H₂O)₁₂ at a twelfth of the liquid's concentration. One minimum so stands for the liquid's many arrangements. Bound waters may come off as it relaxes, which leaves more than 12 outer ones, and those further ones are subtracted at water's own chemical potential. The solute's conformation isn't searched again among the waters, so it may keep an inner hydrogen bond that they would really open. A free ligand, or an ion with only water's ligands, usually has the mean of two or three independent searches. Any CCSD(T) value with outer waters is ωB97M-V's, plus what CCSD(T) changes in the reaction without them, in which each proton is for this counted as H₃O⁺ less H₂O. There is none if a species has another form among the waters.", "free_energies": "All methods share the terms for nuclear motion: a rigid rotor with B3LYP-D4's unscaled harmonic vibrations, from differences of its forces, with Grimme's free-rotor entropy for modes under about 100 cm⁻¹. Small imaginary wavenumbers, which waters' nearly free turns often give, count as real. The terms include the spin's multiplicity and the symmetry number, which for a complex and its clusters is that of its donors on the nearest ideal polyhedron, halved if it's chiral and its ligand isn't. A linear complex has the whole molecule's, if that is larger. Other forms, conformers and orbital degeneracy aren't counted. Solutes are at 1 mol/L, and water is the pure liquid.", "stand_ins": "So it searched again, with a closed-shell element standing in for the centre, for the forms and outer waters of [Ce(C₂O₄)₂(H₂O)₄]⁻, and for the forms and outer waters of [Ce(C₂O₄)₃(H₂O)₂]³⁻. DFT relaxed both results with the real element, and the second was taken if it was clearly lower or a new form.", "energies": "Final energies are single points by PySCF, in the def2-TZVPD basis with density fitting, in SMD's continuum of water at 25 °C, with SMD18's radii for Br and I and at least 2 Å for each metal. Elements past Kr have def2's scalar-relativistic core potentials, and there is no other relativity, no spin–orbit coupling and no counterpoise correction. The second continuum is C-PCM, with 1.2 times the van der Waals radii (1.32 Å for H, and at least 2.4 Å for metals) and no surface tensions. The values in a vacuum are on the same structures. There most ions with two or more negative charges don't bind their last electrons, which only the basis holds in. Ce has def2-TZVP, with no diffuse functions. Open shells are unrestricted. Several fillings of the centre's open shell were tried where its levels lie close. ", "water": "With outer waters, a water molecule's chemical potential is the step from (H₂O)₁₂ to (H₂O)₁₃, by the means of about 16 searches of each. Without them, it's that of one molecule in the continuum, at 55.34 mol/L.", "properties": "Charges, spins and Wiberg's bond orders are of ωB97M-V's orbitals in SMD, in intrinsic atomic orbitals that are built on the free atoms' Hartree–Fock orbitals. The frontier levels are that calculation's too, where the lowest empty one is often a diffuse state, and the dipole is about the centre of mass.", "tests": "Of 464 species that were searched again with twice the starts, 13 came out over 14 kJ/mol lower with outer waters, which is 2.5 powers of ten in a constant, and 13 as much higher. The largest fall was 25 kJ/mol. Of 925 searches of outer waters on ions that had several, 1 ended over 25 kJ/mol above their middle one, or the lower of two. Such a stray is left out, but wouldn't be noticed in a complex with a ligand, which nearly always has only one. In 189 reactions with no outer waters, ωB97M-V/def2-QZVPPD was 2.9 kJ/mol from the main method on average (4.2% of their free energies' mean size). In 189 reactions with no outer waters, ωB97M-V by Psi4 was 0.9 kJ/mol from the main method on average (1.3% of their free energies' mean size).", "runs": "The runs below include those on rival forms, whose warnings needn't apply to the forms that are used."}, "results": [{"model": "with 12 outer waters", "equation": "[Ce(C₂O₄)₂(H₂O)₄]⁻ + C₂O₄²⁻ ⇌ [Ce(C₂O₄)₃(H₂O)₂]³⁻ + 2 H₂O", "known_error": "Against 553 binding constants that were measured, or follow from measured constants, ωB97M-V's values with 12 outer waters were 2.5 powers of ten off on average (50% of their mean size), with a mean error of +1.8. The other methods' average misses were: PBE0-D3(BJ) 3.3, r²SCAN-D4 2.9, CCSD(T) 2.5 (on 131). Between like-charged cases that differ only in the ion or the ligand, the 2741 changes were off by 67% of their measured mean size, and 92% of the 1754 of a power of ten or more had the right sign. Within one oxidation state, the 2708 changes were off by 67% of their measured mean size, and 92% of the 1736 of a power of ten or more had the right sign. The check of ωB97M-V, whose marks were 2 powers of ten, 50% and 85%, was missed. For the 172 with a ligand that we class, like this one, as binding by two donors, the mean error was +2.3, with a standard deviation of 1.8. For the 3 with this case's charges, the mean error was +1.6. For the 12 with this ion, the mean error was +1.8, with a standard deviation of 2.0. For the 9 with this ligand, the mean error was +1.9, with a standard deviation of 1.5.", "scatter": "Independent searches of one solute's outer waters scatter by about 6 kJ/mol, which here is a standard deviation of about 1.5 in the value.", "log₁₀ K of binding": {"ωB97M-V": 4.0, "PBE0-D3(BJ)": 4.8, "r²SCAN-D4": 4.2}, "agreement": "The 3 methods agree in sign, and span 0.8, or 20% of ωB97M-V's value. They share the structures and the model of the water, whose errors aren't in that spread."}, {"model": "with no outer waters", "equation": "[Ce(C₂O₄)₂(H₂O)₄]⁻ + C₂O₄²⁻ ⇌ [Ce(C₂O₄)₃(H₂O)₂]³⁻ + 2 H₂O", "known_error": "Against 553 binding constants that were measured, or follow from measured constants, ωB97M-V's values with no outer waters were 9.3 powers of ten off on average (185% of their mean size), with a mean error of +9.3. The other methods' average misses were: PBE0-D3(BJ) 10.0, r²SCAN-D4 10.1, LC-ωPBE-D3(BJ) 10.4, CCSD(T) 9.1 (on 188). Between like-charged cases that differ only in the ion or the ligand, the 2741 changes were off by 121% of their measured mean size, and 93% of the 1754 of a power of ten or more had the right sign. Within one oxidation state, the 2708 changes were off by 120% of their measured mean size, and 93% of the 1736 of a power of ten or more had the right sign. The check of ωB97M-V, whose marks were 2 powers of ten, 50% and 85%, was missed. For the 172 with a ligand that we class, like this one, as binding by two donors, the mean error was +9.8, with a standard deviation of 4.6. For the 3 with this case's charges, the mean error was +9.1. For the 12 with this ion, the mean error was +8.8, with a standard deviation of 4.4. For the 9 with this ligand, the mean error was +8.8, with a standard deviation of 1.9.", "log₁₀ K of binding": {"ωB97M-V": 8.3, "PBE0-D3(BJ)": 7.7, "r²SCAN-D4": 7.9, "LC-ωPBE-D3(BJ)": 8.2}, "agreement": "The 4 methods agree in sign, and span 0.6, or 7% of ωB97M-V's value. They share the structures and the model of the water, whose errors aren't in that spread.", "in_another_continuum": {"ωB97M-V in C-PCM": 13.1}}], "free_energy's_parts_kJ_per_mol": {"ωB97M-V energy in a vacuum": -7.4, "ωB97M-V SMD solvation": -36.6, "B3LYP-D4 nuclear motion, with spin and symmetry": -3.5, "total with no outer waters": -47.5, "ωB97M-V change to the model with outer waters": 24.5, "total with 12 outer waters": -23.0}, "species": [{"species": "[Ce(C₂O₄)₂(H₂O)₄]⁻", "spin": "doublet", "spins_tried": ["doublet"], "ωB97M-V_⟨S²⟩": 0.75, "coordination_number": 8, "shape": "dodecahedral", "bonds_to_the_centre": [{"donor": "carboxyl O of C₂O₄", "B3LYP-D4_lengths_Å": [2.441, 2.443, 2.472, 2.475], "ωB97M-V_bond_orders": [0.43, 0.43, 0.4, 0.39]}, {"donor": "H₂O", "B3LYP-D4_lengths_Å": [2.638, 2.639, 2.646, 2.65], "ωB97M-V_bond_orders": [0.26, 0.26, 0.26, 0.25]}], "ωB97M-V_charges_e": {"Ce": 1.4, "C₂O₄, on average": -1.49, "H₂O, on average": 0.14}, "ωB97M-V_spin_on_the_centre": 1.01, "most_positive_proton": {"on": "O", "ωB97M-V_charge_e": 0.426, "B3LYP-D4_bond_length_Å": 0.97}, "ωB97M-V_levels_eV": {"highest filled": -8.414, "lowest empty": 0.473}, "ωB97M-V_dipole_D": 36.36, "ωB97M-V_SMD_solvation_energy_kJ_per_mol": -615.1, "B3LYP-D4_zero_point_energy_kJ_per_mol": 378.4, "symmetry_number": 1.0, "searched": {"relaxations by the learned potential": 1260, "constitutions ranked by DFT": 140, "forms that DFT began to relax": 25}, "other_forms": [{"form": "[Ce(C₂O₄)₂(H₂O)₃]⁻", "spin": "doublet", "shape": "capped octahedral", "donors": {"carboxyl O of C₂O₄": 4, "H₂O": 3}, "free_energy_above_it_with_no_outer_waters_kJ_per_mol": {"ωB97M-V": 2.0, "PBE0-D3(BJ)": -3.4, "r²SCAN-D4": 1.8, "LC-ωPBE-D3(BJ)": -3.9}}, {"form": "[Ce(C₂O₄)₂(H₂O)₂]⁻", "spin": "doublet", "shape": "trigonal prismatic", "donors": {"carboxyl O of C₂O₄": 4, "H₂O": 2}, "free_energy_above_it_with_no_outer_waters_kJ_per_mol": {"ωB97M-V": 10.1, "PBE0-D3(BJ)": -0.5, "r²SCAN-D4": 9.7, "LC-ωPBE-D3(BJ)": -1.2}}], "its_clusters_with_outer_waters": [{"hydrogen_bonds_given_to_the_outer_waters": 7, "hydrogen_bonds_taken_from_them": 10, "ωB97M-V_charge_on_them_e": -0.17, "B3LYP-D4_bonds_to_the_centre_Å": {"carboxyl O of C₂O₄": [2.471, 2.494, 2.5, 2.5], "H₂O": [2.567, 2.625, 2.651, 2.654]}, "ωB97M-V_chemical_potential_less_that_with_no_outer_waters_kJ_per_mol": -20.5}]}, {"species": "C₂O₄²⁻", "spin": "singlet", "ωB97M-V_most_negative_donor's_charge_e": -0.78, "ωB97M-V_levels_eV": {"highest filled": -8.676, "lowest empty": 1.176}, "ωB97M-V_dipole_D": 0.0, "ωB97M-V_SMD_solvation_energy_kJ_per_mol": -932.7, "B3LYP-D4_zero_point_energy_kJ_per_mol": 61.3, "symmetry_number": 4, "searched": {"relaxations by the learned potential": 176, "constitutions ranked by DFT": 1, "forms that DFT began to relax": 2}, "its_clusters_with_outer_waters": [{"hydrogen_bonds_given_to_the_outer_waters": 0, "hydrogen_bonds_taken_from_them": 8, "ωB97M-V_charge_on_them_e": -0.58, "ωB97M-V_chemical_potential_less_that_with_no_outer_waters_kJ_per_mol": -24.8}, {"hydrogen_bonds_given_to_the_outer_waters": 0, "hydrogen_bonds_taken_from_them": 8, "ωB97M-V_charge_on_them_e": -0.53, "ωB97M-V_chemical_potential_less_that_with_no_outer_waters_kJ_per_mol": -19.6}, {"hydrogen_bonds_given_to_the_outer_waters": 0, "hydrogen_bonds_taken_from_them": 8, "ωB97M-V_charge_on_them_e": -0.59, "ωB97M-V_chemical_potential_less_that_with_no_outer_waters_kJ_per_mol": -25.5}]}, {"species": "[Ce(C₂O₄)₃(H₂O)₂]³⁻", "spin": "doublet", "spins_tried": ["doublet"], "ωB97M-V_⟨S²⟩": 0.75, "coordination_number": 8, "shape": "distorted dodecahedral", "bonds_to_the_centre": [{"donor": "carboxyl O of C₂O₄", "B3LYP-D4_lengths_Å": [2.475, 2.479, 2.494, 2.497, 2.504, 2.512], "ωB97M-V_bond_orders": [0.39, 0.39, 0.38, 0.38, 0.36, 0.36]}, {"donor": "H₂O", "B3LYP-D4_lengths_Å": [2.653, 2.665], "ωB97M-V_bond_orders": [0.24, 0.25]}], "ωB97M-V_charges_e": {"Ce": 1.33, "C₂O₄, on average": -1.54, "H₂O, on average": 0.14}, "ωB97M-V_spin_on_the_centre": 1.01, "most_positive_proton": {"on": "O", "ωB97M-V_charge_e": 0.424, "B3LYP-D4_bond_length_Å": 0.97}, "ωB97M-V_levels_eV": {"highest filled": -8.035, "lowest empty": 0.708}, "ωB97M-V_dipole_D": 20.16, "ωB97M-V_SMD_solvation_energy_kJ_per_mol": -1522.8, "B3LYP-D4_zero_point_energy_kJ_per_mol": 321.2, "symmetry_number": 0.5, "searched": {"relaxations by the learned potential": 396, "constitutions ranked by DFT": 40, "forms that DFT began to relax": 18}, "other_forms": [{"form": "[Ce(C₂O₄)₃(H₂O)₃]³⁻", "spin": "doublet", "shape": "capped square antiprismatic", "donors": {"carboxyl O of C₂O₄": 6, "H₂O": 3}, "free_energy_above_it_with_no_outer_waters_kJ_per_mol": {"ωB97M-V": 14.5, "PBE0-D3(BJ)": 20.9, "r²SCAN-D4": 12.6, "LC-ωPBE-D3(BJ)": 22.2}}, {"form": "[Ce(C₂O₄)₃(H₂O)]³⁻", "spin": "doublet", "shape": "capped octahedral", "donors": {"carboxyl O of C₂O₄": 6, "H₂O": 1}, "free_energy_above_it_with_no_outer_waters_kJ_per_mol": {"ωB97M-V": 8.6, "PBE0-D3(BJ)": 1.9, "r²SCAN-D4": 8.4, "LC-ωPBE-D3(BJ)": 2.5}}], "B3LYP-D4_harmonic_wavenumbers_cm⁻¹": "13 21 22 30 32 37 41 62 68 74 75 84 91 96 108 113 117 146 156 169 174 180 192 197 205 226 255 310 332 333 338 358 390 469 471 479 496 497 498 571 571 572 765 766 767 862 862 863 889 890 893 1332 1333 1334 1443 1444 1450 1566 1571 1629 1631 1634 1635 1638 1643 3756 3762 3834 3842", "B3LYP-D4_atoms_Å": "Ce 0.000 0.000 0.000; O 0.861 -0.431 2.301; C 1.267 0.503 3.062; O 1.691 0.370 4.222; C 1.213 1.946 2.436; O 0.774 2.000 1.242; O 1.588 2.912 3.120; O 2.063 -1.012 -0.976; C 2.271 -2.267 -0.981; O 3.276 -2.838 -1.437; C 1.128 -3.144 -0.342; O 0.143 -2.496 0.133; O 1.257 -4.381 -0.342; O -1.897 1.517 -0.640; C -3.070 1.356 -0.177; O -4.061 2.061 -0.434; C -3.242 0.142 0.812; O -2.191 -0.547 1.014; O -4.357 -0.064 1.319; O 0.954 1.617 -1.874; O -1.040 -0.972 -2.253; H 1.869 1.356 -2.063; H 1.014 2.538 -1.574; H -1.259 -0.284 -2.901; H -0.454 -1.584 -2.725", "forms_compared_with_outer_waters": {"about": "Each is from its own search, and as DFT left it. Their free energies are by ωB97M-V and B3LYP-D4's vibrations, since the learned potential's were in doubt here.", "forms": [{"form": "[Ce(C₂O₄)₃(H₂O)₂]³⁻", "spin": "doublet", "shape": "dodecahedral", "donors": {"carboxyl O of C₂O₄": 6, "H₂O": 2}, "free_energy_kJ_per_mol": 0}, {"form": "[Ce(C₂O₄)₃(H₂O)₃]³⁻", "spin": "doublet", "shape": "tricapped trigonal prismatic", "donors": {"carboxyl O of C₂O₄": 6, "H₂O": 3}, "free_energy_kJ_per_mol": 13}]}, "its_clusters_with_outer_waters": [{"hydrogen_bonds_given_to_the_outer_waters": 4, "hydrogen_bonds_taken_from_them": 12, "ωB97M-V_charge_on_them_e": -0.53, "B3LYP-D4_bonds_to_the_centre_Å": {"carboxyl O of C₂O₄": [2.46, 2.487, 2.502, 2.527, 2.538, 2.547], "H₂O": [2.607, 2.632]}, "ωB97M-V_chemical_potential_less_that_with_no_outer_waters_kJ_per_mol": -37.4}], "the_first_cluster's_B3LYP-D4_atoms_Å": "Ce 0.000 0.000 0.000; O 0.594 -0.576 2.400; C 0.651 0.305 3.312; O 0.932 0.092 4.506; C 0.323 1.771 2.855; O 0.014 1.885 1.622; O 0.376 2.691 3.681; O 2.448 -0.559 -0.280; C 2.891 -1.750 -0.228; O 4.081 -2.088 -0.337; C 1.796 -2.853 -0.009; O 0.597 -2.430 -0.010; O 2.146 -4.034 0.148; O -2.217 1.131 -0.542; C -3.251 0.836 0.119; O -4.280 1.542 0.200; C -3.171 -0.523 0.894; O -2.037 -1.086 0.852; O -4.177 -0.956 1.486; O 0.600 2.027 -1.567; O -0.496 -0.908 -2.393; H 1.586 2.087 -1.569; H 0.255 2.832 -1.106; H -1.047 -0.241 -2.855; H -1.024 -1.729 -2.307; O 3.331 1.776 -1.361; H 3.796 1.624 -2.198; H 3.182 0.876 -0.981; O 0.153 -5.212 1.769; H 0.801 -4.869 1.115; H -0.721 -5.196 1.313; O -3.355 4.132 -0.390; H -3.550 4.327 -1.320; H -3.732 3.233 -0.241; O -0.501 -3.002 3.358; H -0.074 -2.199 2.989; H -0.185 -3.752 2.802; O 5.330 -4.547 -0.389; H 6.237 -4.278 -0.594; H 4.822 -3.703 -0.355; O -1.648 1.534 -3.223; H -2.109 1.503 -2.358; H -0.755 1.827 -2.950; O -2.418 -4.991 0.674; H -2.211 -4.418 -0.095; H -2.770 -4.382 1.367; O -3.220 -3.315 2.755; H -2.288 -3.101 3.001; H -3.571 -2.495 2.342; O -0.542 4.006 -0.020; H -1.516 4.032 -0.162; H -0.407 3.355 0.708; O -6.630 1.271 1.617; H -5.770 1.303 1.135; H -7.050 2.120 1.418; O -1.438 -3.431 -1.488; H -0.660 -3.201 -0.921; H -1.113 -4.110 -2.099; O 1.279 1.697 6.702; H 1.112 2.623 6.474; H 1.125 1.206 5.859"}], "run_times": ["a search by a learned potential (OrbMol-v2, with a cheap continuum), with single points by B3LYP-D4 in C-PCM water in PySCF (34 atoms): 1,392 s on 16 vCPUs (AMD EPYC).", "relaxation of the likeliest forms by B3LYP-D4 in C-PCM water, in PySCF, 4 runs (25 to 31 atoms): 785 to 4,668 s each on 16 vCPUs (AMD EPYC, Intel Xeon).", "a search by a learned potential (OrbMol-v2, with a cheap continuum), with single points and forces by B3LYP-D4 in C-PCM water in PySCF, 2 runs (31 to 34 atoms): 3,682 to 3,726 s each on 16 vCPUs (AMD EPYC).", "a search by a learned potential (OrbMol-v2, with a cheap continuum and a closed-shell stand-in for the centre), with single points by B3LYP-D4 in C-PCM water in PySCF (34 atoms): 3,996 s on 16 vCPUs (Intel Xeon).", "a search by a learned potential (OrbMol-v2, with a cheap continuum and a closed-shell stand-in for the centre), with single points and forces by B3LYP-D4 in C-PCM water in PySCF, 2 runs (34 to 37 atoms): 4,316 to 4,405 s each on 16 vCPUs (AMD EPYC, Intel Xeon).", "relaxation of the likeliest forms by B3LYP-D4 in C-PCM water, in PySCF, 3 runs (28 to 37 atoms): 3,367 to 4,977 s each on 32 vCPUs (AMD EPYC, Intel Xeon).", "a search by a learned potential (OrbMol-v2, with a cheap continuum), with single points by B3LYP-D4 in C-PCM water in PySCF, 2 runs (3 to 6 atoms): 18 to 52 s each on 8 vCPUs (AMD EPYC).", "relaxation of the likeliest forms by B3LYP-D4 in C-PCM water, in PySCF, 2 runs (3 to 6 atoms): 17 to 27 s each on 4 vCPUs (AMD EPYC).", "vibrations by B3LYP-D4 in C-PCM water, in PySCF, 2 runs (3 to 6 atoms): 5 to 36 s each on 4 vCPUs (AMD EPYC).", "def2-TZVPD single points in PySCF, in four functionals in SMD water, and in ωB97M-V also in C-PCM and a vacuum, 2 runs (3 to 6 atoms): 11 to 90 s each on 4 vCPUs (AMD EPYC).", "def2-TZVPD single points in PySCF, in four functionals in SMD water, and in ωB97M-V also in C-PCM and a vacuum, 7 runs (16 to 25 atoms): 825 to 2,243 s each on 8 vCPUs (AMD EPYC, Intel Xeon).", "def2-TZVPD single points in PySCF, in four functionals in SMD water, and in ωB97M-V also in C-PCM and a vacuum, 6 runs (22 to 31 atoms): 1,164 to 1,822 s each on 16 vCPUs (AMD EPYC, Intel Xeon).", "vibrations by B3LYP-D4 in C-PCM water, in PySCF, 7 runs (22 to 28 atoms): 1,017 to 1,334 s each on 32 vCPUs (AMD EPYC, Intel Xeon).", "vibrations by B3LYP-D4 in C-PCM water, in PySCF (19 atoms): 1,016 s on 16 vCPUs (AMD EPYC).", "a search for forms with more bound waters by a learned potential (OrbMol-v2, with a cheap continuum), with single points by B3LYP-D4 in C-PCM water in PySCF (28 atoms): 244 s on 16 vCPUs (AMD EPYC).", "a search of outer waters by a learned potential (OrbMol-v2, with a cheap continuum), 7 runs (42 to 64 atoms): 415 to 1,305 s each on 32 vCPUs (AMD EPYC, Intel Xeon).", "relaxation with outer waters by B3LYP-D4 in C-PCM water, in PySCF, 8 runs (61 to 64 atoms): 2,077 to 8,471 s each on 32 vCPUs (AMD EPYC, Intel Xeon).", "a search of outer waters by a learned potential (OrbMol-v2, with a cheap continuum), with a closed-shell stand-in for the centre, 4 runs (61 to 64 atoms): 1,632 to 2,394 s each on 32 vCPUs (AMD EPYC).", "def2-TZVPD single points in PySCF, in three functionals in SMD water, 4 runs (61 to 64 atoms): 1,801 to 1,933 s each on 60 vCPUs (AMD EPYC, Intel Xeon).", "vibrations with outer waters by B3LYP-D4 in C-PCM water, in PySCF, 35 runs (42 to 64 atoms): 1,340 to 8,862 s each on 32 vCPUs (AMD EPYC, Intel Xeon).", "relaxation with outer waters by B3LYP-D4 in C-PCM water, in PySCF, 3 runs (42 atoms): 591 to 2,362 s each on 16 vCPUs (AMD EPYC, Intel Xeon).", "def2-TZVPD single points in PySCF, in three functionals in SMD water, 3 runs (42 atoms): 539 to 714 s each on 16 vCPUs (AMD EPYC).", "a search by a learned potential, with no result as it passed its time limit: 5,404 s on 16 vCPUs (AMD EPYC).", "a search by a learned potential (OrbMol-v2, with a cheap continuum), with single points and forces by B3LYP-D4 in C-PCM water in PySCF (37 atoms): 3,641 s on 32 vCPUs (AMD EPYC)."]}